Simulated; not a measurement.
{"material": "amorphous Al₀.₇Y₀.₃O₁.₅ on Si", "family": "amorphous insulators on silicon, germanium and other cubic channels", "design": {"channel": "Si", "host": "Al", "guest": "Y", "share": 0.3, "nitrogen": 0}, "what": "one periodic stack of amorphous Al₀.₇Y₀.₃O₁.₅ and Si(001), with two interfaces", "formula": "Al35Y15O91Si88", "method": "A stack is periodic, with two abrupt interfaces on Si(001), and has no native oxide, interlayer, hydrogen or fixed charge. The insulator has just enough extra anions to take the electrons of the faces' cut bonds. The insulator was melted and quenched between the faces by the learned potential PET-MAD, with every mass set to 25 u, under restraints that keep the channel whole, its back bonds free of anions, the anions apart and the film unpolarised. Then r²SCAN relaxed it for up to about eight steps at one k-point, with the channel's inner planes held, and lined up the two sides by the potentials at their atoms. The insulator's edges are medians over 6 cells of the glass alone, which PET-MAD quenched and r²SCAN relaxed. They are from PBE0 with 1/ε∞ of exact exchange, in one snapshot of PET-MAD's zero-point and 300 K vibrations. The channel's edges are HSE06's at r²SCAN's lattice, with the valence edge raised as spin–orbit coupling raises r²SCAN's. The code is our DFT code, but for the channel's lattice and spin–orbit shift and the glass's ε∞, which are VASP's.", "check_against_measurements": {"summary": "This method failed its check, against internal photoemission from one group on 12 channels and photoemission from seven groups on silicon. Between channels, a change in the insulator's conduction edge over the channel's valence edge was 0.68 eV off (root mean square), where 0.5 was allowed and predicting no change gives 0.70. A change of insulator was 0.69 eV off for electrons, against 0.64, and 0.87 for holes, against 0.92. Without silica, both were about twice as far off as predicting no change. Against internal photoemission, the conduction edges of insulators other than silica lay 0.5 eV too low on silicon, on average, and 0.5 eV too high on germanium. Barriers for holes were 0.7 eV too high on average, and Al₂O₃'s and HfO₂'s on silicon 0.9 to 2.3 eV too high. Nine of the alloy channels weren't compared, SiGe among them. The channel's gap, which the barrier for electrons subtracts, is unchecked, as are the density, the permittivity and the bonds.", "properties": {}}, "caveats": ["The potential feels no long-range field, and it sets where the ions near the interface end up, and so the interface's dipole. Melting eight pairs again in r²SCAN moved their mean barriers by up to 0.7 eV, and the standard errors leave that out.", "A stack has a gap if r²SCAN gives it over 0.3 eV at its one k-point. The others are averaged in, and the mean is unsound if they are the majority.", "By our own rule, a cell is partly crystallised if its cations' strongest Bragg peak is over half a perfect crystal's. Glassy ones have 0.15 to 0.4 of it, and some lie between.", "The hybrid's gaps of these glasses can miss those of real films by about 2 eV either way. Silica's is 9.9 eV against a measured 8.9 (Afanas'ev and Stesmans, 2000)."], "why_null": "On silicon, melts by this potential put the conduction edges of Al₂O₃, AlN and ZrO₂ 0.9 to 1.7 eV below those from internal photoemission, so such melts' barriers are left null where the cations are mostly Al or mostly Zr.", "against_photoemission": "This very pair wasn't compared. In the check's Al₂O₃ on Si, the insulator's conduction edge over the channel's valence edge is 1.37 eV below the median of 4 series of measurements (whose values span 0.6 eV), and the barrier for holes is 1.87 eV above the median of 6 series of measurements (whose values span 1.0 eV). This design may miss by another amount.", "this_stack": {"electron_barrier_ev": null, "hole_barrier_ev": null, "r2scan_gap_at_one_k_point_ev": 1.245}, "mean_of_all_stacks": {"electron_barrier_ev": null, "hole_barrier_ev": null, "percent_with_a_gap": 100.0}, "partly_crystallised": false, "strongest_bragg_peak_of_the_cations": 0.297, "mean_atom_of_the_channel_faces": {"bonds_to_insulator_anions": 2.0, "bonds_to_insulator_cations": 0.0, "bonds_along_the_face": 0.0, "share_with_under_four_bonds": 0.0}, "largest_force_left_ev_angstrom": 0.123, "quench_ps": 13.8, "structure_from_learned_potential": {"lattice_angstrom": [[10.88, 0.0, 0.0], [0.0, 10.88, 0.0], [0.0, 0.0, 31.275]], "sites_fractional": [["Si", 0.9901, 0.9835, 0.4279], ["Si", 0.2733, 0.2746, 0.4383], ["Si", 0.026, 0.5274, 0.4344], ["Si", 0.2348, 0.7336, 0.434], ["Si", 0.5137, 0.0222, 0.4395], ["Si", 0.7364, 0.2182, 0.4371], ["Si", 0.4916, 0.4679, 0.4316], ["Si", 0.7776, 0.7804, 0.4372], ["Si", 0.1292, 0.3773, 0.3936], ["Si", 0.3734, 0.1263, 0.3942], ["Si", 0.1307, 0.8705, 0.3883], ["Si", 0.3791, 0.62, 0.3933], ["Si", 0.632, 0.3614, 0.3905], ["Si", 0.8732, 0.1223, 0.3891], ["Si", 0.6219, 0.8768, 0.396], ["Si", 0.8757, 0.6281, 0.3927], ["Si", 0.0012, 0.2533, 0.3492], ["Si", 0.2531, 0.002, 0.3482], ["Si", 0.9985, 0.7495, 0.3468], ["Si", 0.2515, 0.5005, 0.3482], ["Si", 0.4997, 0.2451, 0.3478], ["Si", 0.7455, 0.997, 0.3479], ["Si", 0.5003, 0.7501, 0.3503], ["Si", 0.7509, 0.4994, 0.3493], ["Si", 0.125, 0.125, 0.3044], ["Si", 0.375, 0.375, 0.3044], ["Si", 0.125, 0.625, 0.3044], ["Si", 0.375, 0.875, 0.3044], ["Si", 0.625, 0.125, 0.3044], ["Si", 0.875, 0.375, 0.3044], ["Si", 0.625, 0.625, 0.3044], ["Si", 0.875, 0.875, 0.3044], ["Si", 0.0, 0.0, 0.2609], ["Si", 0.25, 0.25, 0.2609], ["Si", 0.0, 0.5, 0.2609], ["Si", 0.25, 0.75, 0.2609], ["Si", 0.5, 0.0, 0.2609], ["Si", 0.75, 0.25, 0.2609], ["Si", 0.5, 0.5, 0.2609], ["Si", 0.75, 0.75, 0.2609], ["Si", 0.125, 0.375, 0.2174], ["Si", 0.375, 0.125, 0.2174], ["Si", 0.125, 0.875, 0.2174], ["Si", 0.375, 0.625, 0.2174], ["Si", 0.625, 0.375, 0.2174], ["Si", 0.875, 0.125, 0.2174], ["Si", 0.625, 0.875, 0.2174], ["Si", 0.875, 0.625, 0.2174], ["Si", 0.0, 0.25, 0.1739], ["Si", 0.25, 0.0, 0.1739], ["Si", 0.0, 0.75, 0.1739], ["Si", 0.25, 0.5, 0.1739], ["Si", 0.5, 0.25, 0.1739], ["Si", 0.75, 0.0, 0.1739], ["Si", 0.5, 0.75, 0.1739], ["Si", 0.75, 0.5, 0.1739], ["Si", 0.125, 0.125, 0.1304], ["Si", 0.375, 0.375, 0.1304], ["Si", 0.125, 0.625, 0.1304], ["Si", 0.375, 0.875, 0.1304], ["Si", 0.625, 0.125, 0.1304], ["Si", 0.875, 0.375, 0.1304], ["Si", 0.625, 0.625, 0.1304], ["Si", 0.875, 0.875, 0.1304], ["Si", 0.0036, 0.9951, 0.0876], ["Si", 0.2465, 0.2527, 0.0875], ["Si", 0.9999, 0.5012, 0.085], ["Si", 0.253, 0.749, 0.0842], ["Si", 0.5014, 0.9996, 0.0853], ["Si", 0.7505, 0.2508, 0.0854], ["Si", 0.5018, 0.5029, 0.086], ["Si", 0.7486, 0.7548, 0.0867], ["Si", 0.1275, 0.3772, 0.0408], ["Si", 0.3702, 0.1264, 0.045], ["Si", 0.1236, 0.8722, 0.0408], ["Si", 0.3894, 0.6345, 0.0392], ["Si", 0.6252, 0.3777, 0.0415], ["Si", 0.8842, 0.1237, 0.045], ["Si", 0.6326, 0.8814, 0.0397], ["Si", 0.8745, 0.6332, 0.0432], ["Si", 0.0252, 0.2214, 0.9995], ["Si", 0.2328, 0.0179, 0.0002], ["Si", 0.9774, 0.7701, 0.9953], ["Si", 0.2798, 0.4854, 0.0007], ["Si", 0.473, 0.2691, 0.0016], ["Si", 0.7822, 0.99, 0.9986], ["Si", 0.5417, 0.7407, 0.9912], ["Si", 0.7366, 0.5255, 0.0001], ["O", 0.8897, 0.4323, 0.8219], ["Al", 0.5898, 0.078, 0.7256], ["O", 0.2704, 0.99, 0.7816], ["O", 0.3841, 0.8242, 0.5632], ["Y", 0.6135, 0.2102, 0.902], ["O", 0.7194, 0.6841, 0.6358], ["Al", 0.535, 0.5502, 0.7421], ["Al", 0.3307, 0.4673, 0.6816], ["Al", 0.8611, 0.1679, 0.5266], ["O", 0.4883, 0.6795, 0.6263], ["O", 0.9077, 0.138, 0.6456], ["O", 0.7684, 0.7729, 0.7529], ["O", 0.053, 0.6361, 0.5674], ["O", 0.6105, 0.9519, 0.6431], ["Al", 0.1682, 0.3309, 0.7497], ["Y", 0.389, 0.1437, 0.8201], ["Al", 0.6415, 0.2974, 0.7659], ["O", 0.2627, 0.7319, 0.7984], ["O", 0.3769, 0.3775, 0.9866], ["Al", 0.4921, 0.0586, 0.6342], ["O", 0.2419, 0.1857, 0.8714], ["O", 0.2223, 0.2214, 0.483], ["O", 0.0404, 0.4542, 0.9056], ["O", 0.2499, 0.5701, 0.6499], ["Al", 0.9931, 0.2049, 0.6001], ["O", 0.9977, 0.0055, 0.9003], ["Y", 0.9799, 0.7972, 0.8792], ["Al", 0.301, 0.6581, 0.8494], ["Al", 0.6007, 0.567, 0.6462], ["O", 0.8343, 0.6525, 0.874], ["O", 0.0211, 0.8325, 0.8083], ["Y", 0.3911, 0.917, 0.9035], ["Al", 0.1844, 0.8767, 0.8084], ["O", 0.5354, 0.9328, 0.7389], ["Y", 0.309, 0.7637, 0.6377], ["Al", 0.5098, 0.7245, 0.5709], ["O", 0.8799, 0.5088, 0.7323], ["O", 0.9572, 0.2521, 0.9544], ["O", 0.8944, 0.5193, 0.6493], ["O", 0.2882, 0.8036, 0.4752], ["O", 0.7777, 0.126, 0.8678], ["O", 0.1585, 0.1394, 0.6132], ["O", 0.0479, 0.3268, 0.636], ["Al", 0.7905, 0.5054, 0.8593], ["O", 0.1169, 0.4559, 0.7824], ["Al", 0.7528, 0.0624, 0.6498], ["O", 0.0211, 0.71, 0.9484], ["O", 0.2316, 0.5485, 0.9574], ["O", 0.9599, 0.4886, 0.478], ["Y", 0.8945, 0.6171, 0.523], ["Y", 0.0214, 0.9544, 0.6633], ["Al", 0.1123, 0.0865, 0.8714], ["Al", 0.1564, 0.225, 0.6628], ["O", 0.0106, 0.7428, 0.6468], ["O", 0.5043, 0.2963, 0.8526], ["Y", 0.6343, 0.7315, 0.8829], ["O", 0.6687, 0.3126, 0.71], ["O", 0.756, 0.0392, 0.5324], ["Al", 0.0243, 0.7838, 0.5901], ["O", 0.6161, 0.1301, 0.4552], ["Y", 0.3265, 0.9972, 0.716], ["O", 0.6279, 0.5333, 0.8576], ["Al", 0.8909, 0.8611, 0.7746], ["O", 0.468, 0.4173, 0.6598], ["O", 0.5627, 0.435, 0.7809], ["O", 0.647, 0.8232, 0.5666], ["O", 0.781, 0.2493, 0.7899], ["O", 0.1314, 0.1222, 0.9857], ["O", 0.2309, 0.3409, 0.6961], ["Y", 0.0699, 0.534, 0.6252], ["O", 0.6365, 0.5749, 0.7012], ["O", 0.8485, 0.2672, 0.5739], ["O", 0.8079, 0.2448, 0.4817], ["O", 0.7516, 0.064, 0.9535], ["O", 0.5194, 0.2025, 0.959], ["Al", 0.9596, 0.4374, 0.7719], ["O", 0.5271, 0.8059, 0.9442], ["O", 0.7438, 0.0811, 0.7074], ["O", 0.1968, 0.9406, 0.8606], ["O", 0.3709, 0.5467, 0.7291], ["Al", 0.8587, 0.2608, 0.8415], ["O", 0.5024, 0.5871, 0.5467], ["O", 0.3466, 0.97, 0.643], ["Y", 0.859, 0.3623, 0.6818], ["O", 0.9058, 0.8184, 0.5536], ["Y", 0.1727, 0.3662, 0.8472], ["O", 0.5051, 0.6958, 0.7656], ["Al", 0.8434, 0.0295, 0.9095], ["O", 0.1499, 0.0971, 0.697], ["Al", 0.7689, 0.8744, 0.532], ["Al", 0.614, 0.8171, 0.7686], ["Al", 0.7004, 0.8344, 0.6209], ["Al", 0.1132, 0.5886, 0.925], ["O", 0.7537, 0.7592, 0.4894], ["Al", 0.3443, 0.7003, 0.7504], ["Al", 0.3431, 0.8969, 0.5149], ["O", 0.0414, 0.0413, 0.4713], ["O", 0.8331, 0.9206, 0.6348], ["Y", 0.838, 0.6701, 0.6918], ["O", 0.5996, 0.3275, 0.544], ["O", 0.749, 0.5048, 0.5472], ["O", 0.147, 0.8885, 0.6038], ["O", 0.2639, 0.2674, 0.7876], ["O", 0.3492, 0.5036, 0.8417], ["O", 0.3847, 0.3723, 0.4498], ["O", 0.42, 0.7442, 0.871], ["Al", 0.5803, 0.2988, 0.6618], ["O", 0.483, 0.1406, 0.6855], ["O", 0.6392, 0.1747, 0.6265], ["Al", 0.1359, 0.1089, 0.5084], ["O", 0.5841, 0.5078, 0.4692], ["O", 0.8003, 0.3543, 0.8876], ["O", 0.78, 0.8949, 0.8853], ["O", 0.1577, 0.6639, 0.8772], ["O", 0.6388, 0.627, 0.9788], ["O", 0.1279, 0.6342, 0.4479], ["O", 0.8848, 0.8844, 0.4425], ["Al", 0.7005, 0.9825, 0.8425], ["Al", 0.5974, 0.4857, 0.5232], ["O", 0.8779, 0.8793, 0.9803], ["O", 0.6779, 0.4148, 0.6307], ["Y", 0.8994, 0.1152, 0.7523], ["O", 0.0031, 0.2944, 0.7389], ["O", 0.8166, 0.4744, 0.9607], ["O", 0.9607, 0.9285, 0.729], ["O", 0.5473, 0.1664, 0.7708], ["O", 0.4667, 0.9862, 0.4894], ["O", 0.2907, 0.9574, 0.9583], ["O", 0.5416, 0.0391, 0.8678], ["Y", 0.563, 0.1334, 0.5351], ["Al", 0.5025, 0.4489, 0.836], ["Al", 0.2635, 0.0201, 0.5934], ["O", 0.0143, 0.2048, 0.8418], ["Al", 0.9119, 0.3852, 0.9299], ["O", 0.0158, 0.1496, 0.5449], ["O", 0.8141, 0.9888, 0.7984], ["O", 0.6276, 0.8457, 0.8234], ["Al", 0.7256, 0.3708, 0.5788], ["O", 0.4253, 0.0955, 0.5834], ["O", 0.2394, 0.0104, 0.535], ["O", 0.2979, 0.7974, 0.7087]]}, "structure_after_r2scan": {"lattice_angstrom": [[10.88, 0.0, 0.0], [0.0, 10.88, 0.0], [0.0, 0.0, 31.275]], "sites_fractional": [["Si", 0.9846, 0.9838, 0.4285], ["Si", 0.2699, 0.2758, 0.4389], ["Si", 0.0225, 0.5275, 0.4349], ["Si", 0.2291, 0.7331, 0.4338], ["Si", 0.5081, 0.0235, 0.4392], ["Si", 0.7292, 0.2186, 0.4372], ["Si", 0.4871, 0.4676, 0.4311], ["Si", 0.7735, 0.7821, 0.4364], ["Si", 0.1262, 0.3779, 0.3942], ["Si", 0.3687, 0.1271, 0.3943], ["Si", 0.1263, 0.8715, 0.3888], ["Si", 0.3757, 0.6211, 0.3938], ["Si", 0.6282, 0.3622, 0.3904], ["Si", 0.8692, 0.1233, 0.3899], ["Si", 0.6183, 0.8779, 0.3958], ["Si", 0.8723, 0.6281, 0.3933], ["Si", 0.9999, 0.2526, 0.3493], ["Si", 0.2508, 0.0008, 0.3481], ["Si", 0.9966, 0.7487, 0.347], ["Si", 0.2502, 0.4998, 0.3484], ["Si", 0.4981, 0.2437, 0.3476], ["Si", 0.7446, 0.9972, 0.3478], ["Si", 0.4984, 0.749, 0.3499], ["Si", 0.7497, 0.4987, 0.3491], ["Si", 0.125, 0.125, 0.3044], ["Si", 0.375, 0.375, 0.3044], ["Si", 0.125, 0.625, 0.3044], ["Si", 0.375, 0.875, 0.3044], ["Si", 0.625, 0.125, 0.3044], ["Si", 0.875, 0.375, 0.3044], ["Si", 0.625, 0.625, 0.3044], ["Si", 0.875, 0.875, 0.3044], ["Si", 0.0, 0.0, 0.2609], ["Si", 0.25, 0.25, 0.2609], ["Si", 0.0, 0.5, 0.2609], ["Si", 0.25, 0.75, 0.2609], ["Si", 0.5, 0.0, 0.2609], ["Si", 0.75, 0.25, 0.2609], ["Si", 0.5, 0.5, 0.2609], ["Si", 0.75, 0.75, 0.2609], ["Si", 0.125, 0.375, 0.2174], ["Si", 0.375, 0.125, 0.2174], ["Si", 0.125, 0.875, 0.2174], ["Si", 0.375, 0.625, 0.2174], ["Si", 0.625, 0.375, 0.2174], ["Si", 0.875, 0.125, 0.2174], ["Si", 0.625, 0.875, 0.2174], ["Si", 0.875, 0.625, 0.2174], ["Si", 0.0, 0.25, 0.1739], ["Si", 0.25, 0.0, 0.1739], ["Si", 0.0, 0.75, 0.1739], ["Si", 0.25, 0.5, 0.1739], ["Si", 0.5, 0.25, 0.1739], ["Si", 0.75, 0.0, 0.1739], ["Si", 0.5, 0.75, 0.1739], ["Si", 0.75, 0.5, 0.1739], ["Si", 0.125, 0.125, 0.1304], ["Si", 0.375, 0.375, 0.1304], ["Si", 0.125, 0.625, 0.1304], ["Si", 0.375, 0.875, 0.1304], ["Si", 0.625, 0.125, 0.1304], ["Si", 0.875, 0.375, 0.1304], ["Si", 0.625, 0.625, 0.1304], ["Si", 0.875, 0.875, 0.1304], ["Si", 0.0032, 0.9941, 0.0878], ["Si", 0.2465, 0.2518, 0.0876], ["Si", 0.0002, 0.5, 0.0857], ["Si", 0.2531, 0.7482, 0.0847], ["Si", 0.501, 0.9995, 0.0858], ["Si", 0.7501, 0.2506, 0.0859], ["Si", 0.5018, 0.5023, 0.0862], ["Si", 0.749, 0.754, 0.0871], ["Si", 0.1249, 0.3753, 0.0412], ["Si", 0.3706, 0.1252, 0.0453], ["Si", 0.1229, 0.8696, 0.0412], ["Si", 0.3865, 0.6319, 0.0395], ["Si", 0.6247, 0.3762, 0.0419], ["Si", 0.8817, 0.1222, 0.0456], ["Si", 0.6301, 0.8793, 0.0404], ["Si", 0.8742, 0.6302, 0.0439], ["Si", 0.0238, 0.2177, 0.0005], ["Si", 0.2316, 0.0166, 0.0018], ["Si", 0.9753, 0.7671, 0.9966], ["Si", 0.2766, 0.4827, 0.0014], ["Si", 0.4718, 0.2695, 0.0027], ["Si", 0.7803, 0.9864, 0.9999], ["Si", 0.5393, 0.7358, 0.9933], ["Si", 0.7362, 0.523, 0.0012], ["O", 0.873, 0.4199, 0.8224], ["Al", 0.5754, 0.0611, 0.7269], ["O", 0.2608, 0.9782, 0.7821], ["O", 0.3737, 0.8252, 0.5626], ["Y", 0.6045, 0.2003, 0.9018], ["O", 0.7174, 0.6905, 0.6367], ["Al", 0.5229, 0.5376, 0.7412], ["Al", 0.3109, 0.4554, 0.6832], ["Al", 0.8507, 0.1685, 0.5268], ["O", 0.4823, 0.6776, 0.6244], ["O", 0.8929, 0.1428, 0.6488], ["O", 0.7595, 0.757, 0.7551], ["O", 0.0369, 0.6301, 0.5678], ["O", 0.6008, 0.9489, 0.6421], ["Al", 0.1523, 0.3159, 0.7522], ["Y", 0.3774, 0.13, 0.8211], ["Al", 0.6283, 0.285, 0.7661], ["O", 0.2546, 0.7221, 0.7994], ["O", 0.3743, 0.376, 0.9871], ["Al", 0.4776, 0.0517, 0.6353], ["O", 0.2322, 0.1755, 0.8729], ["O", 0.2184, 0.2225, 0.4839], ["O", 0.0335, 0.4467, 0.9058], ["O", 0.2337, 0.5624, 0.6513], ["Al", 0.9787, 0.2012, 0.6011], ["O", 0.989, 0.9931, 0.9005], ["Y", 0.967, 0.7849, 0.8805], ["Al", 0.2918, 0.6471, 0.8503], ["Al", 0.6014, 0.5776, 0.6441], ["O", 0.8227, 0.64, 0.875], ["O", 0.0117, 0.8253, 0.8094], ["Y", 0.3829, 0.9056, 0.9052], ["Al", 0.1757, 0.8663, 0.8097], ["O", 0.527, 0.916, 0.7418], ["Y", 0.2989, 0.7541, 0.6377], ["Al", 0.4994, 0.7258, 0.5688], ["O", 0.8756, 0.503, 0.7329], ["O", 0.9543, 0.2464, 0.9556], ["O", 0.879, 0.509, 0.6498], ["O", 0.2814, 0.8048, 0.4749], ["O", 0.7687, 0.1132, 0.8682], ["O", 0.1396, 0.1236, 0.6159], ["O", 0.041, 0.3212, 0.6353], ["Al", 0.7777, 0.4929, 0.8605], ["O", 0.1039, 0.4413, 0.7851], ["Al", 0.7389, 0.0627, 0.6506], ["O", 0.0153, 0.7045, 0.9494], ["O", 0.2257, 0.5437, 0.9579], ["O", 0.9581, 0.4865, 0.4789], ["Y", 0.883, 0.6154, 0.5211], ["Y", 0.01, 0.9497, 0.6628], ["Al", 0.1031, 0.0762, 0.8723], ["Al", 0.1424, 0.2161, 0.6641], ["O", 0.9937, 0.7378, 0.6472], ["O", 0.4929, 0.2839, 0.852], ["Y", 0.6222, 0.717, 0.8854], ["O", 0.6577, 0.3086, 0.7103], ["O", 0.7464, 0.0387, 0.5325], ["Al", 0.0102, 0.7774, 0.5902], ["O", 0.6091, 0.1314, 0.4559], ["Y", 0.3131, 0.9878, 0.7163], ["O", 0.6153, 0.5194, 0.8592], ["Al", 0.8807, 0.8493, 0.7755], ["O", 0.4361, 0.3845, 0.6624], ["O", 0.551, 0.424, 0.7807], ["O", 0.6375, 0.8228, 0.5655], ["O", 0.7664, 0.2357, 0.791], ["O", 0.1309, 0.1204, 0.9866], ["O", 0.2077, 0.3333, 0.6986], ["Y", 0.0553, 0.5263, 0.6246], ["O", 0.6214, 0.5688, 0.6996], ["O", 0.8329, 0.2642, 0.5755], ["O", 0.7987, 0.2467, 0.4823], ["O", 0.7463, 0.0569, 0.9545], ["O", 0.5195, 0.2035, 0.96], ["Al", 0.9474, 0.4278, 0.7736], ["O", 0.5196, 0.7982, 0.9459], ["O", 0.7285, 0.0715, 0.7084], ["O", 0.1918, 0.933, 0.8613], ["O", 0.3587, 0.5372, 0.7294], ["Al", 0.8477, 0.2489, 0.8422], ["O", 0.4924, 0.5884, 0.5449], ["O", 0.3323, 0.9597, 0.6429], ["Y", 0.85, 0.3528, 0.6839], ["O", 0.8931, 0.8157, 0.554], ["Y", 0.165, 0.3543, 0.849], ["O", 0.4958, 0.6803, 0.767], ["Al", 0.8348, 0.0183, 0.9102], ["O", 0.1353, 0.0897, 0.6993], ["Al", 0.7595, 0.8741, 0.5306], ["Al", 0.605, 0.8009, 0.771], ["Al", 0.695, 0.8377, 0.6189], ["Al", 0.1059, 0.5814, 0.9258], ["O", 0.7436, 0.7588, 0.4885], ["Al", 0.3359, 0.6908, 0.7511], ["Al", 0.3332, 0.8993, 0.5143], ["O", 0.0339, 0.044, 0.472], ["O", 0.8246, 0.9283, 0.6322], ["Y", 0.8325, 0.664, 0.693], ["O", 0.5872, 0.3271, 0.5436], ["O", 0.7378, 0.5046, 0.5475], ["O", 0.1358, 0.8772, 0.6043], ["O", 0.2507, 0.2529, 0.789], ["O", 0.3383, 0.4921, 0.8425], ["O", 0.3818, 0.3727, 0.4513], ["O", 0.4106, 0.7307, 0.873], ["Al", 0.5694, 0.3017, 0.6618], ["O", 0.4648, 0.1156, 0.6886], ["O", 0.6242, 0.1745, 0.6295], ["Al", 0.1275, 0.1123, 0.5088], ["O", 0.5816, 0.5079, 0.4683], ["O", 0.7916, 0.3423, 0.8891], ["O", 0.7701, 0.8832, 0.8869], ["O", 0.1482, 0.6565, 0.8777], ["O", 0.638, 0.6241, 0.9798], ["O", 0.1232, 0.6345, 0.4493], ["O", 0.8813, 0.8843, 0.445], ["Al", 0.6893, 0.9685, 0.8439], ["Al", 0.5872, 0.4852, 0.5222], ["O", 0.8762, 0.8761, 0.9818], ["O", 0.6536, 0.4204, 0.629], ["Y", 0.8836, 0.1031, 0.7526], ["O", 0.9858, 0.2838, 0.7412], ["O", 0.814, 0.4701, 0.9614], ["O", 0.946, 0.9148, 0.7285], ["O", 0.5335, 0.155, 0.7708], ["O", 0.4573, 0.9889, 0.4893], ["O", 0.2883, 0.9547, 0.9597], ["O", 0.5324, 0.0272, 0.8683], ["Y", 0.5506, 0.1325, 0.5353], ["Al", 0.491, 0.4368, 0.8359], ["Al", 0.2503, 0.0108, 0.5937], ["O", 0.004, 0.1941, 0.8429], ["Al", 0.9054, 0.3772, 0.9307], ["O", 0.0062, 0.1546, 0.5456], ["O", 0.8005, 0.9753, 0.7988], ["O", 0.6183, 0.8297, 0.8257], ["Al", 0.7115, 0.3711, 0.5787], ["O", 0.4132, 0.0913, 0.5846], ["O", 0.227, 0.0094, 0.5357], ["O", 0.2901, 0.7867, 0.7089]]}, "definitions": "The barrier for holes is the channel's valence edge less the insulator's, and that for electrons is the insulator's conduction edge less the channel's. By our own rule, the glass's valence edge passes over one filled level for every 20 anions, which in oxides usually puts it 0.2 to 0.7 eV under the highest, and with nitrogen can put it further. Its conduction edge passes over up to as many empty levels that are spread over fewer than ten atoms.", "run_times": ["r²SCAN and HSE06 on the channel's crystal in our DFT code (8 atoms): 26 s on 16 vCPUs (Intel Xeon).", "melt, quench and vibrations of the glass with PET-MAD, 6 runs (115 atoms): 1,015 to 2,264 s each on 4 vCPUs (AMD EPYC, Intel Xeon).", "r²SCAN relaxation of the glass in our DFT code, 6 runs (115 atoms): 102 to 998 s each on 16 vCPUs (AMD EPYC, Intel Xeon).", "levels of the glass in our DFT code, once with HSE06 and twice with dielectric-dependent PBE0, 6 runs (115 atoms): 194 to 282 s each on 16 vCPUs (AMD EPYC, Intel Xeon).", "melt and quench of the insulator on the channel with PET-MAD, 10 runs (229 atoms): 695 to 1,360 s each on 16 vCPUs (AMD EPYC, Intel Xeon).", "r²SCAN relaxation of the stack in our DFT code, 10 runs (229 atoms): 89 to 233 s each on 16 vCPUs (AMD EPYC, Intel Xeon)."]}